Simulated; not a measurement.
{"formula": "Na3Sc2PaTe6", "space_group": "C2/m", "property": "relaxed structure and formation energy", "method": {"name": "r²SCAN+rVV10", "program": "dft", "known_error": "On compounds of Pa to Cm in our tests, with or without rVV10, it missed over 50 measured formation enthalpies by 0.07 to 0.08 eV per atom and 147 volumes by 2.2% on average. Its competing phases and elements may have used any of our builds. Put on one zero, their energies agreed within 0.13 meV per atom in nine of ten, but about one magnetic run in fifty ended in another state."}, "notes": ["A learned potential took the relaxation's first steps, and DFT finished it. No distortion of lower symmetry was looked for, except any that an order of spins or orbitals brings, so the crystal may be unstable against one.", "The values with spin–orbit coupling rest on a further run, with no atom moved and the spins started along c. All the others leave it out. With Pa to Cm we haven't tested the coupling's effect on the formation energy against measurement, and it can differ much between functionals and between programs.", "The hull is built from a list of measured and predicted phases of these elements, in the same method. Most of those were relaxed by a learned potential and then loosely by DFT, which in a few left the potential's cell as it was.", "In our tests the cohesive energies of 22 transition metals missed by 0.4 eV per atom on average, and a compound carries its elements' errors in proportion.", "In our tests the cohesive energies of Th to Cm missed by up to 1 eV per atom.", "The states at the Fermi level are averaged over about 0.1 eV.", "A label such as Na1 counts that element's sites, in the structure's order.", "The formation energy is relative to bcc Na, hcp Sc (ferromagnetic in r²SCAN+rVV10, unlike the real metal; the moments lower that metal by about 40 meV per Sc atom), tetragonal Pa and trigonal Te.", "Our list of phases has no other structure of this formula, so none was compared.", "Few compounds of Pa have been made, so a missing competing phase is likelier than usual.", "A partly filled 5f shell has several states in r²SCAN, and a calculation can end in one that is up to 0.1 eV per atom above the lowest, with another gap and another ranking of the magnetic orders. In our tests, r²SCAN's volumes for metals with moments on uranium, plutonium or americium ran from 6% too small to 15% too large.", "Protactinium has no stable isotope, so this crystal is radioactive.", "DFT can miss strong correlation in the 5f bands of protactinium, so the real states at the Fermi level may be quite different.", "r²SCAN+rVV10 can give a metal moments that are too large, or that the real one lacks, and can choose the wrong order."], "caution": "Some of these results are doubtful; see the notes after them.", "structure": {"cell": {"a": 7.412, "b": 12.864, "c": 7.852, "beta": 108.45}, "sites": [["Na", "2a", 0, 0, 0], ["Na", "4g", 0, 0.3386, 0], ["Sc", "4h", 0, 0.1671, 0.5], ["Pa", "2d", 0, 0.5, 0.5], ["Te", "4i", 0.2297, 0, 0.7298], ["Te", "8j", 0.2506, 0.3266, 0.7311]], "relaxed_in": "r²SCAN+rVV10", "before_relaxation": {"source": "a calculated one from the Alexandria database", "space_group": "C2/m", "cell": {"a": 7.408, "b": 12.834, "c": 8.02, "beta": 107.97}, "sites": [["Na", "2a", 0, 0, 0], ["Na", "4g", 0, 0.3369, 0], ["Sc", "4h", 0, 0.1672, 0.5], ["Pa", "2d", 0, 0.5, 0.5], ["Te", "4i", 0.2311, 0, 0.7266], ["Te", "8j", 0.2481, 0.3279, 0.7274]]}}, "values": {"formation_energy_eV_per_atom": -1.28, "energy_above_hull_meV_per_atom": 20, "cohesive_energy_eV_per_atom": 4.09, "band_gap_eV": 0.0, "states_at_fermi_level_per_eV_per_atom": 0.55, "unenhanced_sommerfeld_coefficient_mJ_per_K2_per_mol_of_atoms": 1.3, "density_g_per_cm3": 5.4, "volume_Å3_per_atom": 29.59, "magnetic_order": "ferromagnetic", "kind_of_order_is_decided_in_this_method": false, "net_moment_μB_per_formula_unit": 1.91, "formation_energy_with_spin_orbit_eV_per_atom": -1.272, "band_gap_with_spin_orbit_eV": 0.0, "states_at_fermi_level_with_spin_orbit_per_eV_per_atom": 0.58, "dimensions_of_bonding": 3, "is_polar": false, "nearest_neighbours_Å": {"Sc–Te": 2.97, "Pa–Te": 3.09, "Na–Te": 3.11}, "neighbours": {"Na1": "6 Te (2 at 3.11 and 4 at 3.22 Å) [NaTe₆ octahedron, angles 83 to 97°]", "Na2": "6 Te (2 at 3.15, 2 at 3.18 and 2 at 3.23 Å) [NaTe₆ octahedron, angles 82 to 99°]", "Sc": "6 Te at 2.97 Å [ScTe₆ octahedron]", "Pa": "6 Te (2 at 3.09 and 4 at 3.10 Å) [PaTe₆ octahedron]", "Te1": "2 Sc at 2.97 Å, 1 Pa at 3.09 Å and 3 Na (1 at 3.11 and 2 at 3.18 Å)", "Te2": "2 Sc at 2.97 Å, 1 Pa at 3.10 Å and 3 Na (1 at 3.15, 1 at 3.22 and 1 at 3.23 Å)"}, "lowest_mixture_of_other_formulas": [{"formula": "NaScTe2", "space_group": "R-3m", "share_of_atoms": 0.667, "formation_energy_eV_per_atom": -1.409, "structure_is_by_analogy": true}, {"formula": "Na2PaTe3", "space_group": "C2/m", "share_of_atoms": 0.25, "formation_energy_eV_per_atom": -1.164, "structure_is_from": "Alexandria"}, {"formula": "Pa7Te12", "space_group": "P-6", "share_of_atoms": 0.062, "formation_energy_eV_per_atom": -1.039, "structure_is_by_analogy": true}, {"formula": "Pa7Te", "space_group": "Fm-3m", "share_of_atoms": 0.022, "formation_energy_eV_per_atom": -0.245, "structure_is_from": "Alexandria"}], "energy_above_that_mixture_meV_per_atom": 20}, "notes_on_the_results": {"notes": ["Through its 6 Te, each Na shares edges with 6 Na, 4 Sc and 2 Pa, and corners with 4 Sc and 2 Pa. Through its 6 Te, Sc shares edges with 6 Na, 3 Sc and 3 Pa, and corners with 6 Na. Through its 6 Te, Pa shares edges with 6 Na and 6 Sc, and corners with 6 Na.", "The moments on protactinium are the spins alone, without the orbital moment, which opposes the spin and is usually as large or larger. The real moments on protactinium, and their order, may be quite different, and in many such metals they vanish.", "The magnetic order is undecided, since an order that lay near or below parallel spins in rougher runs has no final run on this structure."]}, "run_times": {"relaxation_and_ground_state": ["The learned potential PET-MAD, first guess at the structure, which DFT may not use (12 atoms): 9 s on 4 vCPUs (AMD EPYC).", "r²SCAN+rVV10 single point (12 atoms, 3×3×3 k-mesh, spin-polarised): 40 s on 4 vCPUs (Intel Xeon).", "r²SCAN+rVV10 single point, 12 runs: from 10 s (12 atoms, 135 k-points, light settings) to 5.5 min (24 atoms, 140 k-points, spin-polarised) on 16 vCPUs, summing to 21 min.", "r²SCAN+rVV10 relaxation, 2 runs (spin-polarised, 4 steps): 59 s (12 atoms, 5×5×5 k-mesh) and 3.5 min (24 atoms, 60 k-points) on 16 vCPUs (Intel Xeon).", "r²SCAN+rVV10 single point, 5 runs (spin-polarised, light settings): from 87 s (12 atoms, 180 k-points) to 2.9 min (24 atoms, 80 k-points) on 16 vCPUs (Intel Xeon), summing to 9.7 min.", "r²SCAN+rVV10 single point with band energies, 2 runs (12 atoms, 294 k-points, spin-polarised): 2.5 min (bands at 59 k-points) and 3.5 min (bands at 373 k-points) on 16 vCPUs (Intel Xeon).", "r²SCAN+rVV10 single point with density of states (12 atoms, 4×4×4 k-mesh, 8×8×8 k-mesh for the density of states, spin-polarised): 37 s on 16 vCPUs (AMD EPYC).", "r²SCAN+rVV10+SOC single point with density of states (12 atoms, 4×4×4 k-mesh, 8×8×8 k-mesh for the density of states): 4.7 min on 16 vCPUs (Intel Xeon).", "Together these used 12 vCPU-hours."]}}